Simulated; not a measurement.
{"series": "Au adatoms on faces of W", "what_changes": "the face", "about": "These values are gathered from the members' own records, and the series may have further members that aren't given here. A pair of members is compared in the methods that have both. The methods disagree on it if two put it in opposite orders, each by more than any stated margin, and it's otherwise too close to tell if one is within that margin. Signs are counted likewise. A percentage is null where the mean size is within the margin. Agreement between methods doesn't show that they're right.", "quantities": [{"quantity": "barrier for hopping, in the easiest direction, in eV", "methods_and_checks": ["Plane-wave PAW in the DFT code. Sites and paths were searched on a learned potential that was corrected to each member's first method, and were converged in every semilocal one, while any hybrid's values are single points. A barrier for hopping is the highest saddle on the lowest route that was found from the adatom's lowest site to a copy of it, less that site's energy. On flat faces, mostly of metals, r²SCAN+rVV10's barriers have a median error of 26% against 87 measurements, which misses our mark of 20%."], "members": [{"member": "W(100)", "note": "Its own record lists a doubt.", "r²SCAN+rVV10": 0.449, "PBEsol": 0.514, "RPBE": 0.25}, {"member": "W(110)", "r²SCAN+rVV10": 0.259, "PBEsol": 0.259, "RPBE": 0.188}, {"member": "W(211)", "note": "Its own record lists a doubt.", "PBEsol": 0.31, "r²SCAN+rVV10": 0.31, "RPBE": 0.253}], "agreement": {"margin": 0.02, "all methods": {"on_each_member's_sign": {"agree": 3, "disagree": 0}, "on_each_pair's_order": {"agree": 2, "disagree": 0, "too_close_to_tell": 1}}, "PBEsol against r²SCAN+rVV10": {"on_each_member's_sign": {"agree": 3, "disagree": 0}, "on_each_pair's_order": {"agree": 3, "disagree": 0}, "mean_difference": 0.0217, "mean_absolute_difference_as_percent_of_the_mean_size": 6.4, "mean_absolute_difference_in_changes_between_members_as_percent_of_their_mean_size": 34.2}, "RPBE against r²SCAN+rVV10": {"on_each_member's_sign": {"agree": 3, "disagree": 0}, "on_each_pair's_order": {"agree": 2, "disagree": 0, "too_close_to_tell": 1}, "mean_difference": -0.109, "mean_absolute_difference_as_percent_of_the_mean_size": 32.1, "mean_absolute_difference_in_changes_between_members_as_percent_of_their_mean_size": 74.7}}}, {"quantity": "barrier for hopping, in any other direction, in eV", "methods_and_checks": ["Plane-wave PAW in the DFT code. Sites and paths were searched on a learned potential that was corrected to each member's first method, and were converged in every semilocal one, while any hybrid's values are single points. A barrier for hopping is the highest saddle on the lowest route that was found from the adatom's lowest site to a copy of it, less that site's energy. On flat faces, mostly of metals, r²SCAN+rVV10's barriers have a median error of 26% against 87 measurements, which misses our mark of 20%."], "members": [{"member": "W(100)", "note": "Its own record lists a doubt.", "r²SCAN+rVV10": 0.493, "PBEsol": 0.553, "RPBE": 0.385}, {"member": "W(211)", "note": "Its own record lists a doubt.", "PBEsol": 0.557, "r²SCAN+rVV10": 0.46, "RPBE": 0.253}], "agreement": {"margin": 0.02, "all methods": {"on_each_member's_sign": {"agree": 2, "disagree": 0}, "on_each_pair's_order": {"agree": 0, "disagree": 0, "too_close_to_tell": 1}}, "PBEsol against r²SCAN+rVV10": {"on_each_member's_sign": {"agree": 2, "disagree": 0}, "on_each_pair's_order": {"agree": 0, "disagree": 0, "too_close_to_tell": 1}, "mean_difference": 0.0785, "mean_absolute_difference_as_percent_of_the_mean_size": 16.5, "mean_absolute_difference_in_changes_between_members_as_percent_of_their_mean_size": 112.1}, "RPBE against r²SCAN+rVV10": {"on_each_member's_sign": {"agree": 2, "disagree": 0}, "on_each_pair's_order": {"agree": 1, "disagree": 0}, "mean_difference": -0.158, "mean_absolute_difference_as_percent_of_the_mean_size": 33.1, "mean_absolute_difference_in_changes_between_members_as_percent_of_their_mean_size": 300.0}}}, {"quantity": "adsorption energy, in eV", "methods_and_checks": ["Plane-wave PAW in the DFT code. Sites and paths were searched on a learned potential that was corrected to each member's first method, and were converged in every semilocal one, while any hybrid's values are single points. An adsorption energy is from the clean slab and the free atom, and is negative where the atom binds. Against 26 measured adsorption energies of metal atoms, nearly all on metals, r²SCAN+rVV10's median error is 26% (0.53 eV; always guessing the measured median gives 15%), and it binds too strongly in 21. That misses our mark of 10%."], "members": [{"member": "W(100)", "note": "Its own record lists a doubt.", "r²SCAN+rVV10": -4.653, "PBEsol": -4.567, "RPBE": -3.531}, {"member": "W(110)", "r²SCAN+rVV10": -4.223, "PBEsol": -4.143, "RPBE": -3.204}, {"member": "W(211)", "note": "Its own record lists a doubt.", "PBEsol": -4.517, "r²SCAN+rVV10": -4.538, "RPBE": -3.395}], "agreement": {"margin": 0.02, "all methods": {"on_each_member's_sign": {"agree": 3, "disagree": 0}, "on_each_pair's_order": {"agree": 3, "disagree": 0}}, "PBEsol against r²SCAN+rVV10": {"on_each_member's_sign": {"agree": 3, "disagree": 0}, "on_each_pair's_order": {"agree": 3, "disagree": 0}, "mean_difference": 0.0623, "mean_absolute_difference_as_percent_of_the_mean_size": 1.4, "mean_absolute_difference_in_changes_between_members_as_percent_of_their_mean_size": 15.1}, "RPBE against r²SCAN+rVV10": {"on_each_member's_sign": {"agree": 3, "disagree": 0}, "on_each_pair's_order": {"agree": 3, "disagree": 0}, "mean_difference": 1.09, "mean_absolute_difference_as_percent_of_the_mean_size": 24.5, "mean_absolute_difference_in_changes_between_members_as_percent_of_their_mean_size": 28.8}}}]}